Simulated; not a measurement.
{"formula": "LiAcUO5", "space_group": "C2/c", "property": "relaxed structure and formation energy", "method": {"name": "r²SCAN", "program": "dft", "known_error": "On compounds of Pa to Cm in our tests, with or without rVV10, it missed over 50 measured formation enthalpies by 0.07 to 0.08 eV per atom and 147 volumes by 2.2% on average."}, "notes": ["A learned potential took the relaxation's first steps, and DFT finished it. No distortion of lower symmetry was looked for, except any that an order of spins or orbitals brings, so the crystal may be unstable against one.", "The values with spin–orbit coupling rest on a further run, with no atom moved. All the others leave it out. With Pa to Cm we haven't tested the coupling's effect on the formation energy against measurement, and it can differ much between functionals and between programs.", "The hull is built from a list of measured and predicted phases of these elements, in the same method. Most of those were relaxed by a learned potential and then loosely by DFT, which in a few left the potential's cell as it was.", "In our tests the cohesive energies of Th to Cm missed by up to 1 eV per atom.", "A label such as O1 counts that element's sites, in the structure's order.", "The formation energy is relative to bcc Li, fcc Ac, α-U and O₂ molecules.", "Our list of phases has no other structure of this formula, so none was compared.", "Actinium and uranium have no stable isotopes, so this crystal is radioactive.", "Where empty 5f levels set the gap, that in r²SCAN can be far narrower than a hybrid functional's, and we haven't tested it against measurement.", "With spin–orbit coupling a gap in r²SCAN is usually too narrow, so it needn't be nearer the real one than the gap without."], "structure": {"cell": {"a": 6.773, "b": 9.705, "c": 7.72, "beta": 108.43}, "sites": [["Li", "4e", 0, 0.3116, 0.25], ["Ac", "4e", 0, 0.6512, 0.25], ["U", "4a", 0, 0, 0], ["O", "4e", 0, 0.9054, 0.25], ["O", "8f", 0.1089, 0.1873, 0.1065], ["O", "8f", 0.1909, 0.4467, 0.4362]], "relaxed_in": "r²SCAN", "before_relaxation": {"source": "a calculated one from the Alexandria database", "space_group": "C2/c", "cell": {"a": 7.182, "b": 9.784, "c": 8.078, "beta": 115.22}, "sites": [["Li", "4e", 0, 0.3136, 0.25], ["Ac", "4e", 0, 0.6716, 0.25], ["U", "4a", 0, 0, 0], ["O", "4e", 0, 0.9243, 0.25], ["O", "8f", 0.0977, 0.201, 0.0873], ["O", "8f", 0.1988, 0.4568, 0.4054]]}}, "values": {"formation_energy_eV_per_atom": -3.286, "energy_above_hull_meV_per_atom": 27, "cohesive_energy_eV_per_atom": 6.38, "band_gap_eV": 2.14, "gap_is_direct": true, "least_direct_gap_eV": 2.14, "density_g_per_cm3": 7.62, "volume_Å3_per_atom": 15.04, "magnetic_order": "none", "formation_energy_with_spin_orbit_eV_per_atom": -3.317, "band_gap_with_spin_orbit_eV": 1.9, "least_direct_gap_with_spin_orbit_eV": 1.9, "dimensions_of_bonding": 3, "is_polar": false, "nearest_neighbours_Å": {"Li–O": 1.93, "U–O": 2.03, "Ac–O": 2.47}, "neighbours": {"Li": "4 O (2 at 1.93 and 2 at 2.07 Å) [LiO₄ tetrahedron, angles 101 to 122°]", "Ac": "9 O (5 at 2.47 to 2.55 and 4 at 3.05 to 3.23 Å)", "U": "6 O (2 at 2.03, 2 at 2.06 and 2 at 2.14 Å) [UO₆ octahedron, angles 83 to 97°]", "O1": "2 U at 2.14 Å (129° apart) and 1 Ac at 2.47 Å", "O2": "1 Li at 1.93 Å, 1 U at 2.03 Å and 2 Ac at 2.55 and 3.05 Å", "O3": "1 U at 2.06 Å, 1 Li at 2.07 Å and 2 Ac at 2.55 and 3.23 Å"}, "shortest_distances_of_other_pairs_Å": {"Li–Ac": 3.3, "Li–U": 3.59, "Ac–U": 3.63, "U–U": 3.86}, "lowest_mixture_of_other_formulas": [{"formula": "Ac2UO6", "space_group": "Immm", "share_of_atoms": 0.562, "formation_energy_eV_per_atom": -3.62, "structure_is_by_analogy": true}, {"formula": "Li2UO4", "space_group": "Pnma", "share_of_atoms": 0.438, "formation_energy_eV_per_atom": -2.919, "structure_is_from": "the Materials Project"}], "energy_above_that_mixture_meV_per_atom": 27}, "notes_on_the_results": {"notes": ["Through its 4 O, Li shares edges with 3 Ac, and corners with 2 Ac and 4 U. Through its 9 O, Ac shares edges with 3 Li, 4 Ac and 4 U, and corners with 2 Li and 2 U. Through its 6 O, U shares edges with 4 Ac, and corners with 4 Li, 2 Ac and 2 U (U–O–U 129°).", "No moments survive from a start with parallel spins.", "The band gap is direct, at the zone-boundary point k = (0, 1, 0). Here k is in the reciprocal axes of the conventional cell."]}, "run_times": {"relaxation_and_ground_state": ["The learned potential PET-OMat, first guess at the structure, which DFT may not use (16 atoms): 9 s on 4 vCPUs (AMD EPYC).", "r²SCAN single point, 2 runs (16 atoms): 24 s (24 k-points) and 67 s (45 k-points, spin-polarised) on 4 vCPUs (Intel Xeon).", "r²SCAN single point (16 atoms, 160 k-points): 37 s on 16 vCPUs (Intel Xeon).", "r²SCAN relaxation, 2 runs (16 atoms, 45 k-points): 23 s (2 steps) and 1.8 min (18 steps) on 16 vCPUs (Intel Xeon).", "r²SCAN single point with band energies (16 atoms, 45 k-points, bands at 109 k-points): 16 s on 16 vCPUs (Intel Xeon).", "r²SCAN single point with band energies, 2 runs (16 atoms, 45 k-points): 43 s (bands at 33 k-points) and 45 s (bands at 27 k-points) on 4 vCPUs (Intel Xeon).", "r²SCAN+SOC single point with band energies, 2 runs (16 atoms, 24 k-points): 68 s (bands at 12 k-points) and 7.1 min (with a search for the band edges over many further k-points) on 16 vCPUs (Intel Xeon).", "Together these used 3.2 vCPU-hours."]}}